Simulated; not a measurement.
{"formula": "GaAlO3", "space_group": "C2/m", "property": "pair of antisites", "of": {"defect": "Al and Ga on each other's sites", "charge": 0}, "method": {"name": "r²SCAN supercell, relaxed in a fixed cell", "program": "dft", "known_error": "It wasn't checked against measurement; in seven tests a larger cell changed it by up to 0.34 eV, and may change it by more where the two atoms aren't neighbours or leave their sites."}, "notes": ["Two nearby atoms of unlike elements, from among Al and Ga, were exchanged in a supercell of 100 atoms that repeats every 10.3 Å, and all atoms were relaxed in the fixed cell.", "Only the neutral defect was calculated, though in a crystal with a gap a charged one may cost less.", "The remaining notes are on the crystal's structure and ground state.", "The gap in r²SCAN is typically 20 to 30% too narrow, by our tests."], "structure": {"cell": {"a": 12.003, "b": 2.954, "c": 5.724, "beta": 104.26}, "sites": [["Ga", "4i", 0.0915, 0, 0.2969], ["Al", "4i", 0.3399, 0, 0.1816], ["O", "4i", 0.1651, 0, 0.6174], ["O", "4i", 0.1751, 0, 0.0611], ["O", "4i", 0.4988, 0, 0.2409]], "relaxed_in": "r²SCAN", "starting_structure": "an ordered model of a disordered alloy, made by putting other elements into a structure from the Materials Project or the Crystallography Open Database and relaxing it with the learned potential PET-OMat"}, "values": {"energy_to_exchange_two_nearby_atoms_eV": 0.15}, "ground_state": {"method": "r²SCAN", "program": "dft", "energy_above_hull_meV_per_atom": 2, "magnetic_order": "none"}, "notes_on_the_results": {"notes": ["The cheapest pair is Al–Ga (3.25 Å), whose exchange takes 0.15 eV.", "The mean distance to the atoms that were nearest to each site goes from 1.93 to 1.99 Å with Ga on Al's site (6 O, which end at 1.90 to 2.10 Å) and from 1.84 to 1.77 Å with Al on Ga's site (4 O).", "The crystal's gap in r²SCAN is 3.99 eV, and the swap leaves no level deep in it, and no free electrons or holes.", "A learned potential (PET-OMat) gave DFT its first guesses, and found no other low minimum by pushing the atoms around this pair, leaving aside any in which it goes back. Also relaxed: Al–Ga (3.28 Å), at the same energy; Al–Ga (3.39 Å), 0.01 eV higher; Al–Ga (3.21 Å), 0.02 eV higher."]}, "run_times": {"this_property": ["The learned potential PET-OMat, relaxations of a supercell with an antisite pair (100 atoms, 4 defect positions): 44 s on 16 vCPUs (Intel Xeon).", "r²SCAN relaxation in a fixed cell, 5 runs (100 atoms, 9 k-points, 4 steps): 26 to 38 s each on 16 vCPUs (AMD EPYC), summing to 2.7 min.", "r²SCAN single point, 12 runs (100 atoms): from 33 s (16 k-points) to 51 s (9 k-points, spin-polarised) on 16 vCPUs (AMD EPYC), summing to 8.7 min.", "r²SCAN single point, 2 runs (10 atoms): 4 s (90 k-points) and 5 s (160 k-points) on 4 vCPUs (AMD EPYC).", "Together these used 3.3 vCPU-hours.", "Its runs, timed or not, include those on the perfect crystal."]}}